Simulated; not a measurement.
{"formula": "Ta4CuB", "space_group": "P4/mcc", "property": "electric field gradients and quadrupole couplings", "method": {"name": "r²SCAN", "program": "dft", "known_error": "In our tests on 74 crystals, 83 quadrupole couplings of various elements lay typically 10% from the measured ones, and within 25% four times in five, though small ones can be far off."}, "notes": ["Spin–orbit coupling is left out, which can move the gradients at and beside Ta. In our tests it moved some heavy elements' by next to nothing, and Bi's in Bi₂Se₃ by over half."], "caution": "Some of these results are doubtful; see the notes after them.", "structure": {"cell": {"a": 6.005, "c": 4.9}, "sites": [["Ta", "8m", 0.1785, 0.3569, 0], ["Cu", "2a", 0, 0, 0.25], ["B", "2c", 0.5, 0.5, 0.25]], "relaxed_in": "r²SCAN", "starting_structure": "a calculated one from the Alexandria database"}, "values": {"sites": null}, "ground_state": {"method": "r²SCAN", "program": "dft", "energy_above_hull_meV_per_atom": 16, "magnetic_order": "none"}, "notes_on_the_results": {"notes": ["The gradients are for atoms at rest. Vzz is the tensor's principal value of largest size, in 10²¹ V/m², and η its asymmetry. C_Q is the size of eQVzz/h, for ⁶³Cu, which has spin 3/2 and Q = −220 mb (Stone, IAEA, INDC(NDS)-0833, 2021). None is given as a value, since a gradient at Cu didn't settle.", "The gradient at Cu didn't settle, since its Vzz of about +0.20 changes by 0.06 on a coarser mesh of k-points.", "Vzz at other sites: Ta +9.43, B +1.18.", "At another element's site that isn't called unsure, a coarser mesh of k-points may change the gradient by up to a quarter, or by 0.04 × 10²¹ V/m² where it is small."]}, "run_times": {"this_property": ["r²SCAN single point with electric field gradients (12 atoms, 1,024 k-points): 11 s on 16 vCPUs (AMD EPYC).", "r²SCAN single point with electric field gradients (12 atoms, 448 k-points): 18 s on 4 vCPUs (AMD EPYC).", "Together these used 4.1 vCPU-minutes."]}}